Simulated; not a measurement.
{"formula": "NdPO4", "space_group": "P2_1/c", "property": "lattice thermal conductivity", "of": {"temperature_K": 300}, "method": {"name": "the phonons' Boltzmann equation with three-phonon, four-phonon and isotope scattering, and wave-like tunnelling between branches, on forces from r²SCAN", "program": "Our DFT code, phono3py 4.13 and FourPhonon 1.3, with our own scripts for the force constants", "known_error": "In our test of r²SCAN near 300 K on 44 crystals that are bonded in three dimensions, it lay typically 13% above single crystals' measured values and 50% above polycrystals', and one in ten was off by a factor of 2."}, "notes": ["The conductivity is a mean over directions, for the perfect lattice as it is at 0 K, whether or not that survives to this temperature.", "The force constants were fitted to the forces in 70 randomly displaced supercells, with Born charges found by perturbation theory in our DFT code with r²SCAN.", "The strongest bonds set the cubic forces' share, which says little of a loosely held atom.", "The carriers' medians are weighted by the heat that each mode carries, and that of the free path needn't be the product of the other two. These medians follow whichever modes still carry the heat, so more scattering can raise them.", "Branches are counted from the lowest at each wavevector.", "The phonons' mesh has 245 wavevectors, and a listed mode's share of the heat is that of all its equivalent wavevectors together. The modes nearest Γ also stand for the longer waves that the mesh misses, so their shares, and those of the lowest frequencies, depend on the mesh.", "Tunnelling between branches is in the conductivity, and is left out of the shares of the heat and of the medians.", "The 4f levels of Nd, which scatter phonons and hold heat in a real crystal, are left out.", "Wavevectors q are in the reciprocal axes of the conventional cell.", "Our tests of these vibrations against measurement had no crystal with a partly filled 4f shell in the core.", "The remaining notes are on the crystal's structure and ground state.", "Nd is calculated as trivalent, with its 4f electrons held in the core, so their moment and levels are left out. Its PAW file is pslibrary's, regenerated with an added f projector that was set by agreement with VASP.", "The gap in r²SCAN is usually too narrow, but the 4f levels that are left out, above all Pr's and Tb's, can really lie inside a wide gap, and make the real one narrower still."], "caution": "The crystal's structure or ground state is in some doubt; see the notes after the results.", "structure": {"cell": {"a": 6.413, "b": 6.984, "c": 8.152, "beta": 126.19}, "sites": [["Nd", "4e", 0.183, 0.1575, 0.2822], ["P", "4e", 0.3097, 0.6622, 0.1969], ["O", "4e", 0.1179, 0.6674, 0.6185], ["O", "4e", 0.1913, 0.5051, 0.2506], ["O", "4e", 0.3359, 0.6044, 0.0275], ["O", "4e", 0.4132, 0.2122, 0.1248]], "relaxed_in": "r²SCAN", "starting_structure": "a measured one from the Crystallography Open Database"}, "values": {"conductivity_W_per_m_K": 3.7, "conductivity_by_axis_W_per_m_K": {"a": 4.3, "b": 3.5, "c": 3.9}, "principal_conductivities_W_per_m_K": [3.1, 3.5, 4.4], "isotopically_pure_conductivity_W_per_m_K": 3.7, "conductivity_in_100_nm_grains_W_per_m_K": 2.8, "conductivity_by_axis_within_one_100_nm_grain_W_per_m_K": {"a": 3.3, "b": 2.6, "c": 3.0}, "frequency_below_which_heat_is_carried_in_100_nm_grains_cm-1": {"50%": 70, "90%": 238}, "percent_of_heat_by_the_lowest_three_branches_in_100_nm_grains": 64, "lattice_thermal_diffusivity_mm2_per_s": 1.6, "isochoric_heat_capacity_MJ_per_m3_K": 2.27, "heat_carriers": {"median_free_path_nm": 24, "median_speed_km_per_s": 2.8, "median_lifetime_ps": 7.1, "percent_of_heat_capacity_that_carries_half_the_heat": 0.82}, "frequency_below_which_heat_is_carried_cm-1": {"50%": 63, "90%": 193}, "percent_of_heat_by_frequency_cm-1": {"0 to 50": 34, "50 to 100": 42, "100 to 150": 10, "150 to 200": 5, "200 to 250": 3, "250 to 300": 2, "300 to 350": 0, "over 350": 5}, "percent_of_heat_by_branch": {"1": 30, "2": 23, "3": 20, "4": 3, "5": 2, "6": 1, "7 to 72": 21}, "modes_that_carry_the_most_heat": [{"branch": 3, "at": "q = (0, 1/7, 0)", "equivalent_wavevectors": 2, "frequency_cm-1": 45, "speed_km_per_s": 6.3, "lifetime_ps": 15, "percent_of_heat": 2.9}, {"branch": 3, "at": "q = (1/7, 1/7, −1/5)", "equivalent_wavevectors": 4, "frequency_cm-1": 70, "speed_km_per_s": 5.7, "lifetime_ps": 8.4, "percent_of_heat": 2.8}, {"branch": 3, "at": "q = (1/7, 1/7, 0)", "equivalent_wavevectors": 4, "frequency_cm-1": 64, "speed_km_per_s": 5.2, "lifetime_ps": 9.7, "percent_of_heat": 2.8}, {"branch": 1, "at": "q = (0, 1/7, 1/5)", "equivalent_wavevectors": 4, "frequency_cm-1": 35, "speed_km_per_s": 2.8, "lifetime_ps": 30, "percent_of_heat": 2.6}, {"branch": 2, "at": "q = (0, 1/7, 0)", "equivalent_wavevectors": 2, "frequency_cm-1": 24, "speed_km_per_s": 3.5, "lifetime_ps": 43, "percent_of_heat": 2.6}, {"branch": 1, "at": "q = (0, 0, 1/5)", "equivalent_wavevectors": 2, "frequency_cm-1": 30, "speed_km_per_s": 2.8, "lifetime_ps": 47, "percent_of_heat": 2.5}, {"branch": 3, "at": "q = (1/7, 0, −1/5)", "equivalent_wavevectors": 2, "frequency_cm-1": 57, "speed_km_per_s": 6.3, "lifetime_ps": 9.8, "percent_of_heat": 2.5}, {"branch": 1, "at": "q = (0, 1/7, 0)", "equivalent_wavevectors": 2, "frequency_cm-1": 19, "speed_km_per_s": 2.7, "lifetime_ps": 69, "percent_of_heat": 2.5}], "heat_capacity_weighted_anharmonic_linewidth_percent_of_frequency": 1.7, "cubic_forces_at_classical_thermal_displacements_percent_of_harmonic": 13, "four_phonon_percent_of_heat_carrying_phonons_scattering": 7, "tunnelling_percent_of_conductivity": 8}, "measured": ["The measured thermal conductivity of the lattice is 4.4 W/(m K), at 323 K, on a polycrystal (quoted by Chong et al., RSC Advances, 2024).", "Defects scatter too, so a real sample's value tends to lie below a perfect crystal's.", "Measured: thermal conductivity 4.4 W/(m K) (polycrystal, 323 K).", "Measured: thermal conductivity 3.05 W/(m K) (polycrystal, 298 K, from thermal diffusivity)."], "ground_state": {"method": "r²SCAN", "program": "our DFT code", "energy_above_hull_meV_per_atom": 0, "magnetic_order_without_4f_moments": "none"}, "notes_on_the_results": {"notes": ["The direction of the lowest principal value lies 17° from the normal to a and b.", "The conductivity would be 7% higher without four-phonon scattering, and unchanged in the relaxation-time approximation.", "Our own correction for the longest sound waves, which phono3py's mesh samples poorly, gives 15% of the conductivity.", "The grains' walls are taken to scatter every phonon. The conductivity in grains includes 0.31 W/(m K) of tunnelling, which was calculated again with the walls' scattering added to the modes' widths. The values by axis within one grain include tunnelling.", "Tunnelling isn't calculated again for the mean values without four-phonon scattering and with one isotope of each element, but is held at 0.31 W/(m K).", "By the fitted force constants, the lowest optical mode at Γ is 88 cm⁻¹, with 73% of its kinetic energy on Nd and 23% on O; and the lowest mode of the waves that double the cell, at q = (0, 0, 1/2), is 60 cm⁻¹, moving the atoms mostly along a, with 70% of its kinetic energy on Nd and 22% on O. A mode can be low because its atoms are heavy, so these shares needn't show which atom is held most loosely.", "A separate calculation of its harmonic spectrum, by frozen waves, found no imaginary mode at its own wavevectors.", "The remaining notes are on the crystal's structure and ground state.", "Only estimates put some other structures of this formula higher, so one may still be lower. They rest partly on a stored DFT result in VASP's r²SCAN+D3, shifted by a fit to the scale of our DFT code's r²SCAN, and partly on a structure that a learned potential relaxed, and DFT didn't."]}, "run_times": {"this_property": ["Drawing of randomly displaced supercells: 2 s on 4 vCPUs (AMD EPYC).", "Our DFT code, r²SCAN single point, 62 runs: from 11 s (120 atoms, 2 k-points) to 34 s (120 atoms, 2×2×2 k-mesh) on 16 vCPUs (AMD EPYC), summing to 16 min.", "Our DFT code, r²SCAN single point, 12 runs: from 22 s to 35 s (both of those: 72 atoms, 4 k-points) on 4 vCPUs (AMD EPYC), summing to 5.2 min.", "Our DFT code, r²SCAN DFPT permittivity and Born charges with their ground state (24 atoms, 36 k-points): 89 s on 16 vCPUs (AMD EPYC).", "phono3py and FourPhonon, phonon Boltzmann transport with three-phonon scattering and randomly sampled four-phonon processes, after a fit of force constants to given forces (24 atoms, 245 three-phonon q-points): 6.0 min on 16 vCPUs (Intel Xeon).", "Together these used 6.7 vCPU-hours."]}}